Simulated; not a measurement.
{"formula": "YNi2AsN", "space_group": "Cmcm", "property": "relaxed structure and formation energy", "method": {"name": "r²SCAN", "program": "dft", "known_error": "On compounds other than oxides and halides in our tests, it missed measured formation enthalpies by 0.06 eV per atom and volumes by 1.6% on average. Its competing phases and elements may have used any of our builds. Put on one zero, their energies agreed within 0.13 meV per atom in nine of ten, but about one magnetic run in fifty ended in another state."}, "notes": ["A learned potential took the relaxation's first steps, and DFT finished it. No distortion of lower symmetry was looked for, except any that an order of spins or orbitals brings, so the crystal may be unstable against one.", "The hull is built from a list of measured and predicted phases of these elements, in the same method. Most of those were relaxed by a learned potential and then loosely by DFT, which in a few left the potential's cell as it was.", "In our tests the cohesive energies of 22 transition metals missed by 0.4 eV per atom on average, and a compound carries its elements' errors in proportion.", "The states at the Fermi level are averaged over about 0.1 eV.", "Our list of phases has no other structure of this formula, so none was compared."], "structure": {"cell": {"a": 3.455, "b": 11.532, "c": 6.75}, "sites": [["Y", "4c", 0, 0.4724, 0.25], ["Ni", "8f", 0, 0.1649, 0.0489], ["As", "4c", 0, 0.7379, 0.25], ["N", "4a", 0, 0, 0]], "relaxed_in": "r²SCAN", "before_relaxation": {"source": "a calculated one from the Alexandria database", "space_group": "Cmcm", "cell": {"a": 3.469, "b": 11.638, "c": 6.815}, "sites": [["Y", "4c", 0, 0.4738, 0.25], ["Ni", "8f", 0, 0.1633, 0.048], ["As", "4c", 0, 0.7384, 0.25], ["N", "4a", 0, 0, 0]]}}, "values": {"formation_energy_eV_per_atom": -0.884, "energy_above_hull_meV_per_atom": 50, "cohesive_energy_eV_per_atom": 5.1, "band_gap_eV": 0.0, "states_at_fermi_level_per_eV_per_atom": 0.59, "unenhanced_sommerfeld_coefficient_mJ_per_K2_per_mol_of_atoms": 1.39, "density_g_per_cm3": 7.29, "volume_Å3_per_atom": 13.45, "magnetic_order": "none", "dimensions_of_bonding": 3, "is_polar": false, "nearest_neighbours_Å": {"Ni–N": 1.93, "Ni–As": 2.31, "Y–N": 2.44}, "neighbours": {"Y": "4 N at 2.44 Å, 3 As (1 at 3.06 and 2 at 3.21 Å), 8 Ni (4 at 3.09 and 4 at 3.12 Å) and 4 Y (2 at 3.43 and 2 at 3.46 Å)", "Ni": "1 N at 1.93 Å, 3 As (1 at 2.31 and 2 at 2.35 Å), 3 Ni (2 at 2.70 and 1 at 2.71 Å) and 4 Y (2 at 3.09 and 2 at 3.12 Å) [NiNAs₃ tetrahedron, angles 95 to 117°]", "As": "6 Ni (2 at 2.31 and 4 at 2.35 Å) and 3 Y (1 at 3.06 and 2 at 3.21 Å)", "N": "2 Ni at 1.93 Å (180° apart) and 4 Y at 2.44 Å"}, "lowest_mixture_of_other_formulas": [{"formula": "Ni12As5", "space_group": "I4/m", "share_of_atoms": 0.415, "formation_energy_eV_per_atom": -0.224, "structure_is_by_analogy": true}, {"formula": "YN", "space_group": "Fm-3m", "share_of_atoms": 0.4, "formation_energy_eV_per_atom": -1.959, "structure_is_from": "the Materials Project"}, {"formula": "Ni11As8", "space_group": "P4_12_12", "share_of_atoms": 0.185, "formation_energy_eV_per_atom": -0.309, "structure_is_from": "the Materials Project"}], "energy_above_that_mixture_meV_per_atom": 50}, "notes_on_the_results": {"notes": ["Through its 3 As and 4 N, Y shares faces with 2 Y, edges with 2 Y and 10 Ni, and corners with 8 Y and 6 Ni. Through its 3 As and 1 N, Ni shares edges with 5 Y and 3 Ni, and corners with 3 Y and 10 Ni (Ni–As/N–Ni 95 to 180°).", "The formation energy is relative to hcp Y (ferromagnetic in r²SCAN, unlike the real metal; the moments lower that metal by about 40 meV per Y atom), ferromagnetic fcc Ni, black As (not its usual form) and N₂ molecules.", "The relaxed crystal is itself among the listed phases, one built by analogy with a form of LaNi₂AsN.", "No lower state came from starting with parallel or opposed spins."]}, "run_times": {"relaxation_and_ground_state": ["The learned potential PET-OMat, first guess at the structure, which DFT may not use (10 atoms): 8 s on 4 vCPUs (AMD EPYC).", "r²SCAN single point, 9 runs (10 atoms): from 11 s (240 k-points, light settings) to 26 s (240 k-points, spin-polarised, light settings) on 4 vCPUs (AMD EPYC), summing to 2.8 min.", "r²SCAN single point, 3 runs (spin-polarised, light settings): from 10 s (10 atoms, 240 k-points) to 13 s (20 atoms, 144 k-points) on 16 vCPUs (AMD EPYC), summing to 35 s.", "r²SCAN relaxation (10 atoms, 288 k-points, 6 steps): 9 s on 16 vCPUs (AMD EPYC).", "r²SCAN single point with band energies (10 atoms, 400 k-points, bands at 301 k-points): 14 s on 16 vCPUs (AMD EPYC).", "Together these used 27 vCPU-minutes."]}}